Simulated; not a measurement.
{"formula": "Ti2Te3", "space_group": "R-3c", "property": "band gap", "method": {"name": "HSE06, without phonons or spin–orbit coupling", "program": "dft", "known_error": "In our tests HSE06 left no gap in two magnets that are measured to have one of about 1 eV or more."}, "notes": ["The calculation keeps the crystal's symmetry, so it could miss a gap that needs orbitals or charges to order, or atoms to pair.", "The remaining notes are on the crystal's structure and ground state.", "r²SCAN+rVV10 can give a metal moments that are too large, or that the real one lacks, and can choose the wrong order."], "caution": "Some of these results are doubtful; see the notes after them.", "values": {"band_gap_eV": 0.0}, "structure": {"cell": {"a": 6.868, "c": 18.949}, "sites": [["Ti", "12c", 0, 0, 0.1687], ["Te", "18e", 0.3394, 0, 0.25]], "relaxed_in": "r²SCAN+rVV10", "starting_structure": "a calculated one from the Alexandria database"}, "ground_state": {"method": "r²SCAN+rVV10", "program": "dft", "energy_above_hull_meV_per_atom": 32, "band_gap_eV": 0.0, "band_gap_with_spin_orbit_eV": 0.0, "magnetic_order": "ferromagnetic"}, "notes_on_the_results": {"notes": ["The bands touch, cross or nearly do, so any gap is under 0.05 eV.", "The band edges aren't followed once the gap has closed, so how far the bands overlap or have crossed is unknown.", "It isn't counted as a half-metal in HSE06: the minority spin has a gap of 0.13 eV, but the Fermi level lies at or beyond its upper edge.", "HSE06's state is the lower of two that were found with the d or f orbitals filled differently, by 37 meV per atom.", "The remaining notes are on the crystal's structure and ground state.", "Another structure of this formula, one built by analogy with a form of Ti₂Se₃, in space group P-31c, lies 29 meV per atom below the crystal.", "The Ti ions lie on a symmetry axis and, by a rough count from the net moment, may have their d level partly filled, and no run started from a Jahn–Teller distortion that alternates from ion to ion. So r²SCAN+rVV10 could have missed a gap that needs such a distortion, or an order of the orbitals or charges."]}, "run_times": {"this_property": ["HSE06 single point with band energies (10 atoms, 4×4×4 k-mesh, bands at 4 k-points, spin-polarised): 8.6 min on 16 vCPUs (AMD EPYC).", "PBEsol+U single point, 2 runs (10 atoms, 16 k-points, spin-polarised): 15 to 38 s each on 4 vCPUs (AMD EPYC).", "PBEsol+U search for the lowest filling of the orbitals (10 atoms, 16 k-points, spin-polarised, light settings): 3.1 min on 4 vCPUs (AMD EPYC).", "PBEsol+U single point, 5 runs (10 atoms, 16 k-points, spin-polarised): 9 to 42 s each on 4 vCPUs (AMD EPYC), summing to 1.9 min.", "HSE06 single point with band energies, 3 runs (10 atoms, 4×4×4 k-mesh, spin-polarised): from 5.2 min to 6.3 min (both of those: bands at 7 k-points) on 16 vCPUs (AMD EPYC), summing to 17 min.", "Together these used 7.2 vCPU-hours."]}}